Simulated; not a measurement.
{"formula": "In2AlP3", "space_group": "I-4m2", "property": "relaxed structure and formation energy", "method": {"name": "r²SCAN", "program": "dft", "known_error": "On compounds other than oxides and halides in our tests, it missed measured formation enthalpies by 0.06 eV per atom and volumes by 1.6% on average. Its competing phases and elements may have used any of our builds. Put on one zero, their energies agreed within 0.13 meV per atom in nine of ten, but about one magnetic run in fifty ended in another state."}, "notes": ["A learned potential took the relaxation's first steps, and DFT finished it. No distortion of lower symmetry was looked for, except any that an order of spins or orbitals brings, so the crystal may be unstable against one.", "The hull is built from a list of measured and predicted phases of these elements, in the same method. Most of those were relaxed by a learned potential and then loosely by DFT, which in a few left the potential's cell as it was.", "A label such as P1 counts that element's sites, in the structure's order.", "Our list of phases has no other structure of this formula, so none was compared.", "The gap in r²SCAN is typically 20 to 30% too narrow, by our tests."], "values": {"formation_energy_eV_per_atom": -0.485, "energy_above_hull_meV_per_atom": 15, "cohesive_energy_eV_per_atom": 3.58, "band_gap_eV": 1.77, "gap_is_direct": true, "least_direct_gap_eV": 1.77, "density_g_per_cm3": 4.06, "volume_Å3_per_atom": 23.86, "magnetic_order": "none", "dimensions_of_bonding": 3, "is_polar": false, "nearest_neighbours_Å": {"Al–P": 2.4, "In–P": 2.54}, "neighbours": {"In": "4 P (2 at 2.54 and 2 at 2.55 Å) [InP₄ tetrahedron]", "Al": "4 P at 2.40 Å [AlP₄ tetrahedron, angles 106 to 116°]", "P1": "4 In at 2.54 Å", "P2": "2 Al at 2.40 Å and 2 In at 2.55 Å"}, "lowest_mixture_of_other_formulas": [{"formula": "InP", "space_group": "F-43m", "share_of_atoms": 0.667, "formation_energy_eV_per_atom": -0.378, "structure_is_from": "the Materials Project"}, {"formula": "AlP", "space_group": "F-43m", "share_of_atoms": 0.333, "formation_energy_eV_per_atom": -0.746, "structure_is_from": "the Materials Project"}], "energy_above_that_mixture_meV_per_atom": 15}, "structure": {"cell": {"a": 4.067, "c": 17.308}, "sites": [["In", "4e", 0, 0, 0.3377], ["Al", "2a", 0, 0, 0], ["P", "2c", 0, 0.5, 0.25], ["P", "4f", 0, 0.5, 0.5737]], "relaxed_in": "r²SCAN", "before_relaxation": {"source": "a calculated one, made by putting other elements into a structure from the Materials Project or the Crystallography Open Database and relaxing it with the learned potential PET-OMat", "space_group": "I-4m2", "cell": {"a": 4.101, "c": 17.383}, "sites": [["In", "4e", 0, 0, 0.3377], ["Al", "2a", 0, 0, 0], ["P", "2c", 0, 0.5, 0.25], ["P", "4f", 0, 0.5, 0.5734]]}}, "notes_on_the_results": {"notes": ["Through its 4 P, In shares corners with 8 In (In–P–In 106 to 111°) and 4 Al. Through its 4 P, Al shares corners with 8 In and 4 Al (Al–P–Al 116°).", "The formation energy is relative to tetragonal In, fcc Al and black P (measured enthalpies usually start from red P or else from white P, which lies higher).", "No moments survive from a start with parallel spins.", "The band gap is direct, at Γ."]}, "run_times": {"relaxation_and_ground_state": ["r²SCAN single point, 2 runs (6 atoms): 6 s (64 k-points, spin-polarised) and 9 s (243 k-points) on 4 vCPUs.", "r²SCAN relaxation (6 atoms, 64 k-points, 2 steps): 7 s on 4 vCPUs (Intel Xeon).", "r²SCAN single point with band energies, 2 runs (6 atoms, 64 k-points): 7 s (bands at 3 k-points) and 10 s (bands at 54 k-points) on 4 vCPUs.", "Together these used 2.6 vCPU-minutes."]}}